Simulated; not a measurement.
{"formula": "MgV4GaC2", "space_group": "P-6m2", "property": "electric field gradients and quadrupole couplings", "method": {"name": "r²SCAN", "program": "dft", "known_error": "In our tests on 74 crystals, 83 quadrupole couplings of various elements lay typically 10% from the measured ones, and within 25% four times in five, though small ones can be far off."}, "notes": ["The gradients are for atoms at rest. Vzz is the tensor's principal value of largest size. A coupling is the size of eQVzz/h, for the isotope's tabulated quadrupole moment Q (Stone, IAEA, INDC(NDS)-0833, 2021). A site's number counts its element's sites in the structure's order."], "values": {"sites": {"Mg": {"Vzz_1e21_V_per_m2": -1.27, "asymmetry": 0.0, "isotope": "25Mg", "quadrupole_coupling_size_MHz": 6.12, "highest_NQR_line_MHz": 1.83}, "V1": {"Vzz_1e21_V_per_m2": 0.87, "asymmetry": 0.0, "isotope": "51V", "quadrupole_coupling_size_MHz": 1.1, "highest_NQR_line_MHz": 0.235}, "V2": {"Vzz_1e21_V_per_m2": 2.73, "asymmetry": 0.0, "isotope": "51V", "quadrupole_coupling_size_MHz": 3.43, "highest_NQR_line_MHz": 0.736}, "Ga": {"Vzz_1e21_V_per_m2": -13.3, "asymmetry": 0.0, "Vzz_axis": "along c", "isotope": "69Ga", "quadrupole_coupling_size_MHz": 55.0, "highest_NQR_line_MHz": 27.5}, "C": {"Vzz_1e21_V_per_m2": 0.17, "asymmetry": 0.0}}}, "structure": {"cell": {"a": 2.935, "c": 13.389}, "sites": [["Mg", "1a", 0, 0, 0], ["V", "2g", 0, 0, 0.3436], ["V", "2h", "1/3", "2/3", 0.182], ["Ga", "1d", "1/3", "2/3", 0.5], ["C", "2i", "2/3", "1/3", 0.2607]], "relaxed_in": "r²SCAN", "starting_structure": "a calculated one from the Open Quantum Materials Database"}, "ground_state": {"method": "r²SCAN", "program": "dft", "energy_above_hull_meV_per_atom": 62, "magnetic_order": "none"}, "notes_on_the_results": {"notes": ["By Löwdin's projections, Ga's p orbital along the axis of Vzz holds 1.03 electrons, and the two across it 0.68 each on average. These counts move charge from anions to cations, so they compare only between sites with like neighbours, and to about 0.03 electron. In our tests such counts followed large changes of a gradient, but not always those of about 10%.", "At Mg, V1, V2 and C, a coarser mesh of k-points may change the gradient by up to a quarter, or by 0.04 × 10²¹ V/m² where it is small."]}, "run_times": {"this_property": ["r²SCAN single point with electric field gradients (8 atoms, 4,704 k-points): 16 s on 16 vCPUs (AMD EPYC).", "r²SCAN single point with electric field gradients (8 atoms, 2,420 k-points): 23 s on 4 vCPUs (AMD EPYC).", "r²SCAN single point (8 atoms, 1,156 k-points): 15 s on 4 vCPUs (AMD EPYC).", "Together these used 6.8 vCPU-minutes."]}}